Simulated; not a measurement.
{"formula": "Na3VSiO4(BO3)", "space_group": "P2_1/m", "property": "effective masses", "method": {"name": "r²SCAN+U without spin–orbit coupling or phonons, as the bare bands' conductivity masses, averaged over each edge's carriers at 300 K", "program": "The DFT code and BoltzTraP2 26.3.1"}, "notes": ["A carrier's mass is the harmonic mean over directions.", "The distance to the next band is the least at one k-point, among the states within 0.1 eV of the edge.", "The moments are held in their order, which a real crystal may have lost at 300 K. Another order, even of nearly the same energy, can halve or double a heavy mass.", "Values are capped at 50 mₑ. A heavier mass is only rough, and the interpolation's noise can make it far too light.", "These masses can depend strongly on the U, and with the same U two codes differed by a quarter in one of our tests. Real carriers in such a crystal may hop as small polarons, which are left out.", "The remaining notes are on the crystal's structure and ground state.", "r²SCAN+U can choose the wrong magnetic order, or give one to a crystal that really has none.", "A U can give moments to a compound with one d electron that really has none, as it does the metal SrVO₃, and VO₂, whose ions really pair."], "caution": "Some of these results are doubtful; see the notes after them.", "values": {"electron_mass_mₑ": 12, "electron_masses_by_direction_mₑ": {"along b": 4.2, "along [10−1]": "over 50", "at 29° from [101]": "over 50"}, "electron_density_of_states_mass_mₑ": 15, "effective_density_of_conduction_states_at_300_K_per_cm3": 1.5e+21, "distance_to_the_next_conduction_band_of_its_spin_eV": 0.0, "hole_mass_mₑ": 17, "hole_masses_by_direction_mₑ": {"along b": 6.8, "at 4° from [10−1]": "over 50", "at 25° from [101]": "over 50"}, "hole_density_of_states_mass_mₑ": 12, "effective_density_of_valence_states_at_300_K_per_cm3": 9.8e+20, "distance_to_the_next_valence_band_of_its_spin_eV": 0.0}, "structure": {"cell": {"a": 5.23, "b": 6.535, "c": 8.81, "beta": 91.09}, "sites": [["Na", "2e", 0.2309, 0.25, 0.0849], ["Na", "4f", 0.2545, 0.5049, 0.7458], ["V", "2e", 0.789, 0.25, 0.6614], ["Si", "2e", 0.2803, 0.25, 0.4266], ["B", "2e", 0.734, 0.25, 0.9343], ["O", "2e", 0.1093, 0.25, 0.5804], ["O", "2e", 0.5441, 0.25, 0.8167], ["O", "2e", 0.5804, 0.25, 0.4804], ["O", "2e", 0.6803, 0.25, 0.0814], ["O", "2e", 0.9731, 0.25, 0.8706], ["O", "4f", 0.2113, 0.0522, 0.323]], "relaxed_in": "r²SCAN+U (U = 1 eV on V)", "starting_structure": "a calculated one from the Materials Project"}, "ground_state": {"method": "r²SCAN+U", "program": "dft", "energy_above_hull_meV_per_atom": 40, "magnetic_order": "antiferromagnetic"}, "notes_on_the_results": {"notes": ["Electrons: 4.24 mₑ along b, 89 along [10−1] and over 3600 at 29° from [101], with a harmonic mean of 12.1. Their density-of-states mass, with all bands and valleys, is 15.3 mₑ. At the edge's own wavevector, the next band of its spin lies 0.02 eV higher. Among the states within 0.1 eV of the edge, that vertical distance falls to zero.", "Holes: 6.75 mₑ along b, 53 at 4° from [10−1] and 170 at 25° from [101], with a harmonic mean of 17.4. Their density-of-states mass, with all bands and valleys, is 11.5 mₑ. At the edge's own wavevector, the next band of its spin lies 0.05 eV lower. Among the states within 0.1 eV of the edge, that vertical distance falls to zero.", "The gap of these bands, 1.43 eV, is well under HSE06's, 3.10, but HSE06 can overstate the gaps of such compounds, so either may be the nearer.", "The magnetic cell is twice as large as the crystal's primitive cell. That folds the bands, so the next band can be the same one, brought from another wavevector."], "on_the_method": {"known_error": "We have no test on magnets or on bands as narrow as its electrons' and holes', whose masses depend strongly on the functional and the U, and whose real carriers often hop as small polarons."}}, "run_times": {"this_property": ["r²SCAN+U single point with band energies, 6 runs (52 atoms, 72 k-points, spin-polarised): from 52 s (bands at 1 k-point) to 6.5 min (bands at 320 k-points) on 16 vCPUs (Intel Xeon), summing to 23 min.", "BoltzTraP2, band interpolation and Boltzmann transport (52 atoms, 12 bands, 325 irreducible k-points): 5 s on 4 vCPUs (AMD EPYC).", "Together these used 6.1 vCPU-hours."]}}